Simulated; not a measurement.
{"formula": "Ba2DyNbO6", "space_group": "Fm-3m", "property": "point defect", "of": {"defect": "O vacancy"}, "method": {"name": "r²SCAN supercell at one k-point, searched from several starting structures in PBEsol, corrected for its size, and set against HSE06's band edges", "program": "VASP 6.6.1, with our DFT code for the band edges and the permittivity, and pydefect 0.10.1 for the correction", "known_error": "Seven anion vacancies' levels were 0.6 eV from measured ones on average; formation energies were 0.5 eV off for Schottky and Frenkel pairs, nearly all in halides, and a like calculation of neutral oxygen vacancies was 0.8 eV off."}, "notes": ["Charges from +2 to 0 were calculated, in a supercell of 60 atoms whose images lie 10.4 Å apart. There, at one mean-value k-point, away from Γ, VASP relaxed seven defect structures with PBEsol, and then, with r²SCAN, the best at each charge that the defect held. A relaxation stops, often at its first step in the second functional, once it is predicted to gain under 4 meV more in the first or 8 meV in the second, and that gain is counted. One that runs out of steps may have up to 50 meV left. The size correction (after Kumagai and Oba) uses a static permittivity of 58.", "Aligned by the mean electrostatic potential, HSE06's valence-band top lies 0.71 eV below r²SCAN's, and its conduction-band bottom 0.31 eV above r²SCAN's, whose gap is 3.47 eV with the supercell's settings. The 4f electrons of Dy are held in the core, so any band edge, level or trapping that they would bring is left out. Unless it is said below, a deep level stays put while those edges move, so its depth changes by that edge's shift.", "In such a compound of Nb, HSE06's gap may be too wide as well as too narrow, and the levels' depths err with it. The edges' error also passes into the formation energies of charged states, and of those with a shallow or localised carrier.", "The remaining notes are on the crystal's structure and ground state.", "Dy is calculated as trivalent, with its 4f electrons held in the core, so their moment and levels are left out. Its PAW file is pslibrary's, regenerated with an added f projector that was set by agreement with VASP.", "The gap in r²SCAN is usually too narrow, but the 4f levels that are left out, above all Pr's and Tb's, can really lie inside a wide gap, and make the real one narrower still."], "caution": "Some of these results are doubtful; see the notes after them.", "values": {"host_band_gap_eV": 4.49, "stable_charges": [2, 1, 0], "further_charges_may_be_stable": true, "transition_levels": [{"charges": "+2/+1", "above_valence_band_eV": 3.47, "below_conduction_band_eV": 1.02}, {"charges": "+1/0", "above_valence_band_eV": 4.18, "below_conduction_band_eV": 0.31}], "formation_energy_with_fermi_level_at_valence_band_top_eV": {"+2": -6.16, "+1": -2.69, "0": 1.49}, "formation_energy_with_fermi_level_in_mid_gap_eV": -1.67, "growth_for_these_energies": {"favours_the_defect": "most", "chemical_potentials_from_elements_at_0_K_eV": {"O": -5.25}, "in_equilibrium_with": ["elemental Nb", "solid BaO from the Materials Project", "solid BaDy₂O₄ from the Materials Project"]}, "opposite_growth": {"chemical_potentials_from_elements_at_0_K_eV": {"O": -1.1}, "in_equilibrium_with": ["O₂ gas at 1000 K and 1 bar"], "adds_to_formation_energy_eV": 4.14}, "unpaired_electrons": {"+2": 0, "+1": 1, "0": 0}, "capture_of_a_carrier": {"charge_before": 1, "captures": "hole", "zero_phonon_line_eV": 3.47, "relaxation_energy_eV": 1.05, "mean_phonon_energy_meV": 53, "huang_rhys_factor": 19.8, "classical_barrier_to_nonradiative_capture_eV": 1.38, "emission_peak_if_radiative_eV": 2.42, "emission_width_at_300_K_eV": 0.63}}, "structure": {"cell": {"a": 8.461}, "sites": [["Ba", "8c", 0.25, 0.25, 0.25], ["Dy", "4a", 0, 0, 0], ["Nb", "4b", 0.5, 0.5, 0.5], ["O", "24e", 0.2642, 0, 0]], "relaxed_in": "r²SCAN", "starting_structure": "a calculated one from the Materials Project"}, "ground_state": {"method": "r²SCAN", "program": "our DFT code", "energy_above_hull_meV_per_atom": 0, "magnetic_order_without_4f_moments": "none"}, "notes_on_the_results": {"notes": ["The perfect crystal gains by a distortion that a defect or a carrier set off in another calculation, so it is probably unstable at 0 K, and these numbers are for the undistorted form.", "At a charge of +2, its nearest Nb (at first 2.00 Å away) moves about 0.15 Å outwards, and its nearest Dy (at first 2.24 Å away) moves about 0.05 Å outwards. At a charge of +1, with one unpaired electron and 52% of the atoms' spin on one Nb and one Dy, its nearest Nb (at first 2.00 Å away) moves about 0.05 Å outwards, and its nearest Dy (at first 2.24 Å away) moves by under 0.05 Å on average. At a charge of 0, its nearest Nb (at first 2.00 Å away) moves by under 0.05 Å on average, and its nearest Dy (at first 2.24 Å away) moves by under 0.05 Å on average.", "At a charge of +1 the defect can capture a hole from the valence-band top, which frees 3.47 eV. The atoms then move, by 2.8 amu^½ Å in mass-weighted distance, and give 1.05 eV to phonons, so the emission peaks at 2.42 eV. Of that relaxation, 0.36 eV is the correction for the cell's size, mostly for the ions' polarisation beyond it. The motion and its forces are only those within the cell. By the forces that set off that motion, the phonons' mean energy is 53 meV, and so the Huang–Rhys factor is 20. That makes the band 0.56 eV wide at half its height in the cold, and 0.63 eV at 300 K. The two states' parabolas cross 1.4 eV up, which is the classical barrier to capture without light. Any error in HSE06's gap passes into these energies. Stiff modes rule the phonons' mean energy, so the Huang–Rhys factor is a lower bound. In our tests in GaN, this method's emission peaks were 0.15 to 0.9 eV too low.", "No run was made at a negative charge, since the search stops where PBEsol shows no level of the defect's own for more electrons, so such a state isn't ruled out.", "O₂ is taken as no richer than at 1000 K and 1 bar, and all else is at 0 K. With the Fermi level less than 3.08 eV above the valence-band top its energy is below zero, so it would form until it had pushed the Fermi level back.", "Another form of this crystal is 2 meV per atom lower, so this one may be unstable to a distortion that this supercell can't hold."]}, "run_times": {"this_property": ["Our DFT code, r²SCAN single point (10 atoms, 4×4×4 k-mesh): 4 s on 4 vCPUs (AMD EPYC).", "Our DFT code, HSE06 single point (10 atoms, 4×4×4 k-mesh): 18 s on 16 vCPUs (Intel Xeon).", "Our DFT code, r²SCAN single point with band energies (10 atoms, 5×5×5 k-mesh, bands at 4 k-points): 4 s on 4 vCPUs (AMD EPYC).", "Our DFT code, r²SCAN DFPT Γ-point phonons, permittivity and Born charges with their ground state (10 atoms, 4×4×4 k-mesh, 4×4×4 k-mesh for the field's response in a reduced basis, 8×8×8 k-mesh for the sum of the electric susceptibility): 4.0 min on 4 vCPUs (Intel Xeon).", "pydefect, finite-size charge corrections, 8 runs: 1 to 3 s each on 4 vCPUs (AMD EPYC), summing to 18 s.", "Its runs, timed or not, include those on the perfect crystal, and any on an element, but not those behind its hull of competing phases."]}}